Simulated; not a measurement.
{"formula": "CaSb2Te4", "space_group": "R-3m", "property": "electronic permittivity and Born charges", "method": {"name": "HSE06 perturbation theory, with the ions held, on the structure from r²SCAN+rVV10", "program": "dft", "known_error": "In our tests of HSE06 on 19 crystals without moments, the electronic permittivity was typically 2% from the measured one, and at worst 35% too low."}, "notes": ["Those differ slightly, which adds to the error of any difference between the runs, and can by itself fail a check.", "The indices and the reflectance, at normal incidence, hold well below the gap and above the vibrations, and the polarisability is by Clausius and Mossotti's relation. A single permittivity is a mean over directions, and the single index and the reflectance follow from the mean electronic permittivity. The principal indices are listed lowest first, and the birefringence is their spread.", "Tensors have x along a and y in the plane of a and b, and a Born tensor is that of the atom at its site's listed position, with a row for each direction of the field. An element's sites are numbered in the structure's order.", "The structure's stability wasn't tested in HSE06.", "The remaining notes are on the crystal's structure and ground state.", "The ground state's two gaps alone don't show whether spin–orbit coupling has inverted the bands.", "Without spin–orbit coupling, a narrow gap in r²SCAN+rVV10 of a compound of Sb, Te, Hg or Tl can be too wide as well as too narrow.", "With spin–orbit coupling a gap in r²SCAN+rVV10 is usually too narrow, unless the bands are inverted, so it needn't be nearer the real one than the gap without."], "caution": "Some of these results are doubtful; see the notes after them.", "structure": {"cell": {"a": 4.341, "c": 42.361}, "sites": [["Ca", "3a", 0, 0, 0], ["Sb", "6c", 0, 0, 0.4254], ["Te", "6c", 0, 0, 0.1309], ["Te", "6c", 0, 0, 0.2885]], "relaxed_in": "r²SCAN+rVV10", "starting_structure": "a calculated one, made by putting other elements into a structure from the Materials Project or the Crystallography Open Database and relaxing it with the learned potential PET-OMat"}, "values": {"electronic_permittivity": 16.3, "refractive_index": 4.04, "principal_refractive_indices": [3.416, 4.315, 4.315], "birefringence": 0.899, "reflectance_below_the_gap": 0.364, "electronic_polarisability_Å3_per_formula_unit": 46.0, "electronic_permittivity_tensor": [[18.6, 0, 0], [0, 18.6, 0], [0, 0, 11.7]], "born_charges_e": [{"site": "Ca", "mean": 2.97, "tensor": [[2.4, 0, 0], [0, 2.4, 0], [0, 0, 4.11]]}, {"site": "Sb", "mean": 5.47, "tensor": [[7.14, 0, 0], [0, 7.14, 0], [0, 0, 2.12]]}, {"site": "Te1", "mean": -2.72, "tensor": [[-3.86, 0, 0], [0, -3.86, 0], [0, 0, -0.44]]}, {"site": "Te2", "mean": -4.23, "tensor": [[-4.48, 0, 0], [0, -4.48, 0], [0, 0, -3.74]]}]}, "ground_state": {"method": "r²SCAN+rVV10", "program": "dft", "energy_above_hull_meV_per_atom": 39, "magnetic_order": "none"}, "notes_on_the_results": {"notes": ["The field's first k-mesh was too coarse, so HSE06's response is from a finer one.", "Where the gap without exact exchange is narrow or closed, as it is here, HSE06's electronic permittivity can be far off.", "Spin–orbit coupling may invert the bands, and these values, which leave it out, could then be far off."]}, "run_times": {"this_property": ["HSE06 single point (7 atoms, 49 k-points): 7 s on 16 vCPUs (AMD EPYC).", "HSE06 DFPT permittivity and Born charges with their ground state (7 atoms, 49 k-points): 11 min on 32 vCPUs (Intel Xeon).", "r²SCAN DFPT permittivity and Born charges with their ground state (7 atoms, 49 k-points): 2.5 min on 4 vCPUs (AMD EPYC).", "r²SCAN DFPT permittivity and Born charges with their ground state (7 atoms, 196 k-points, further k-points of its own for the field's response): 29 s on 16 vCPUs (AMD EPYC).", "HSE06 DFPT permittivity and Born charges with their ground state (7 atoms, 128 k-points, further k-points of its own for the field's response): 2.8 min on 32 vCPUs (AMD EPYC).", "Together these used 7.8 vCPU-hours."]}}